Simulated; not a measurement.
{"material": "amorphous SiO₂/largely crystalline HfO₂ with an oxide layer of 50% Ce and 50% Sc", "family": "dipole layers between amorphous silica and largely crystalline hafnia", "design": {"dopant": "Sc", "codopant": "Ce", "share": 50}, "added_cations_1e14_per_cm2": {"Ce": 3.63, "Sc": 3.63}, "method": "Learned potentials made this structure. NEP89 quenched the two films, and PET-MAD relaxed them, and then, with every mass set to 25 u, melted the middle of the stack at 5000 K, held it at 3200 K for 4.5 ps, cooled it to 1400 K in 9 ps and then to 100 K, and relaxed it. r²SCAN at 500 eV (PAW, Γ point, dipole correction) then relaxed it for up to 12 steps, towards 0.12 eV/Å. Atoms tagged 0 stayed where the potentials put them, and those tagged 2 moved as one body. The undoped stacks' and crystalline oxides' values were calculated beforehand in the DFT code, with the same PAW files. A threshold shift is the vacuum step of a blank, which is the same stack with a layer of HfO₂, less this stack's.", "check_against_measurements": "This method missed its check: for six elements, differences between mean shifts were 0.32 V off, where 0.25 was allowed and predicting no change gives 0.44. That supports a large change's direction, and not its size. The other quantities are unchecked. No measured shift was compared for Ce. Measured with Sc alone, in other stacks: −0.05 V for a whole film of its oxide, with fixed charge taken out (Adachi et al., ECS Transactions 11(4), 157, 2007).", "limits": "There is no silicon channel, gate metal or fixed charge, and the layer was put at the interface by hand. The potentials have no explicit long-range electrostatics. PET-MAD's energies favour large dipoles more than r²SCAN's do, so it probably exaggerates differences between layers. The slab's free faces can set its gap. The melt's height is fixed by an assumed volume for each oxide, which the added thickness mostly repeats.", "note": "This is one small glass. Its step scatters from glass to glass by 0.6 to 1.2 V, depending on the layer, so only the mean of many is a prediction. A state's shares are as the DFT code divides it among the atoms, and another division would give other shares.", "zero_of_the_shifts": "The blank only adds HfO₂ to HfO₂, which should shift nothing, yet its vacuum step lies 0.26 ± 0.05 V from that of the stack with no layer, for an unknown cause. So the zero of these shifts is unsure by about that much, and those from the blank were mostly more negative than the measured ones.", "threshold_shift_of_all_cells_V": {"mean": -0.417, "standard_error": 0.062, "cells": 126, "mean_from_the_stack_with_no_layer": -0.152}, "r2SCAN": {"vacuum_step_hafnia_less_silica_eV": 0.382, "slab_gap_eV": 0.57, "highest_filled_state_shares": {"O": 0.95, "Si": 0.0, "Hf": 0.04, "Ce": 0.0, "Sc": 0.0}, "lowest_empty_state_shares": {"O": 0.03, "Si": 0.0, "Hf": 0.0, "Ce": 0.97, "Sc": 0.0}, "threshold_shift_V": -1.266, "largest_force_left_eV_per_angstrom": 0.3, "dopants": {"Ce": {"effective_coordination_number": 4.42, "oxygen_bond_angstrom": 2.187, "share_of_its_oxygens_on_Si": 0.5, "share_of_its_oxygens_on_Hf": 0.4}, "Sc": {"effective_coordination_number": 4.2, "oxygen_bond_angstrom": 2.027, "share_of_its_oxygens_on_Si": 0.33, "share_of_its_oxygens_on_Hf": 0.42}}, "Si_O_Si_bridges": 40, "oxygens_on_one_Si": 15, "O_O_bonds": 0}, "structure_from_the_learned_potentials": {"cell_angstrom": [10.5, 10.5, 29.0], "elements": "O Si O O O O Si O O O Si O O Si O O Si Si Si O O Si O O O Si Si O Si O O O Si O O Si Si O O Si O Si O Si O O O O Si Si O O Si O O Si O O Si O O O O O O O Si O O O Si O O O Hf O O O O O Hf O O Hf O O Hf O O O Hf O O O Hf O O O Hf O Hf O O O O O O O O O O O Hf O O Hf Hf Hf O O Hf O O Hf Hf Hf Hf Hf Hf Hf O O O Hf Hf Hf O O O O O O Hf O O O O O Ce Ce Ce O O O O O Sc O Sc O O Sc Sc O O Ce", "tags": "0100100010110011011101001011001101001001100010000001001000010111011011111122122211121122122121122121112221121222221121222221212221111111211112121111111111111111111111", "positions_angstrom": [[7.891, 5.193, 6.328], [9.304, 1.75, 10.38], [6.822, 0.282, 8.058], [1.609, 0.13, 8.008], [1.846, 1.575, 10.287], [0.536, 1.276, 5.887], [8.693, 3.921, 6.992], [8.406, 7.182, 8.029], [3.396, 8.812, 11.752], [0.491, 7.145, 7.922], [9.051, 4.586, 10.13], [7.803, 1.908, 9.84], [2.058, 3.404, 5.378], [9.74, 7.282, 8.968], [9.741, 6.08, 10.089], [7.256, 9.107, 9.851], [4.563, 2.6, 8.267], [2.794, 7.295, 11.795], [6.264, 4.276, 15.078], [7.765, 4.655, 11.146], [5.439, 8.671, 7.761], [0.318, 10.244, 15.075], [3.94, 5.146, 5.24], [1.858, 6.798, 5.649], [7.509, 0.406, 15.259], [4.308, 0.776, 5.938], [8.09, 4.022, 12.71], [5.341, 6.666, 9.785], [6.03, 9.64, 8.912], [7.02, 7.79, 5.855], [5.837, 9.583, 12.366], [3.92, 0.94, 11.82], [7.302, 1.797, 8.324], [9.854, 8.723, 9.665], [4.41, 7.724, 5.494], [0.564, 7.515, 6.325], [8.685, 9.285, 10.622], [9.622, 7.086, 5.698], [4.414, 2.258, 5.189], [3.175, 2.173, 11.053], [9.14, 0.289, 11.189], [1.221, 1.483, 8.811], [6.127, 2.892, 8.364], [3.434, 6.524, 5.975], [6.757, 4.581, 13.528], [3.928, 3.719, 7.312], [5.436, 10.142, 5.581], [4.317, 1.161, 7.53], [8.194, 6.815, 6.449], [3.628, 3.622, 5.723], [8.135, 2.38, 7.04], [4.665, 3.935, 14.905], [0.884, 2.815, 6.307], [3.536, 6.479, 7.585], [10.131, 1.324, 9.055], [1.424, 10.497, 6.387], [8.848, 4.271, 8.553], [2.868, 0.084, 5.65], [5.616, 8.594, 6.144], [9.862, 3.261, 10.73], [0.703, 9.109, 6.068], [9.308, 5.01, 13.147], [2.971, 3.362, 12.058], [4.833, 10.002, 9.902], [10.112, 3.799, 6.219], [4.029, 2.676, 9.757], [3.938, 6.697, 9.131], [1.507, 2.741, 7.824], [3.904, 6.365, 12.559], [8.484, 8.376, 11.92], [4.508, 9.974, 11.526], [2.711, 6.88, 10.132], [6.603, 5.324, 16.22], [8.282, 8.984, 18.197], [10.076, 0.755, 22.281], [8.328, 10.138, 21.994], [9.957, 1.029, 20.141], [6.576, 9.816, 23.806], [8.327, 7.415, 21.802], [8.323, 2.165, 21.795], [10.0, 4.613, 17.88], [10.38, 6.658, 15.424], [8.117, 3.548, 17.935], [4.825, 8.669, 23.383], [10.07, 6.306, 20.25], [6.742, 2.794, 15.616], [1.324, 8.671, 23.387], [1.324, 4.892, 21.997], [2.973, 6.308, 16.531], [4.825, 10.14, 21.992], [8.324, 3.416, 23.381], [7.198, 7.296, 13.788], [8.326, 4.89, 21.995], [1.34, 7.149, 12.439], [8.392, 7.504, 19.693], [3.076, 2.124, 23.75], [3.08, 7.375, 23.759], [9.977, 3.314, 16.306], [6.575, 6.004, 22.286], [3.164, 1.069, 20.038], [10.0, 10.214, 18.474], [3.108, 3.604, 19.86], [4.823, 4.891, 21.995], [6.572, 7.376, 23.754], [6.574, 2.124, 23.748], [2.954, 6.264, 20.034], [1.546, 3.708, 17.859], [4.821, 7.416, 21.799], [1.528, 9.172, 15.381], [4.823, 2.165, 21.795], [10.071, 2.123, 23.754], [1.324, 10.14, 21.994], [3.074, 0.755, 22.28], [1.322, 7.418, 21.804], [4.9, 6.23, 18.342], [8.269, 2.416, 19.698], [8.326, 8.668, 23.385], [3.08, 5.157, 18.246], [3.074, 9.817, 23.807], [1.321, 2.168, 21.797], [4.824, 3.416, 23.38], [10.077, 9.815, 23.81], [10.072, 7.373, 23.763], [1.202, 7.565, 19.716], [10.074, 6.006, 22.288], [1.408, 2.47, 19.638], [1.323, 3.418, 23.383], [6.577, 0.753, 22.279], [3.074, 6.006, 22.287], [6.631, 10.126, 18.624], [10.086, 8.804, 19.964], [5.182, 1.175, 18.054], [6.601, 1.009, 20.175], [6.63, 5.083, 18.28], [4.795, 7.697, 19.675], [4.809, 2.477, 19.674], [6.574, 4.564, 23.808], [6.683, 6.259, 20.109], [4.69, 3.748, 17.868], [8.248, 1.022, 18.179], [10.085, 3.528, 19.583], [10.074, 4.563, 23.811], [1.403, 7.42, 16.413], [3.073, 4.564, 23.81], [3.091, 1.417, 16.369], [0.75, 1.173, 14.494], [8.468, 6.07, 18.192], [4.977, 9.073, 18.044], [6.266, 7.089, 12.194], [7.846, 0.101, 13.42], [3.085, 10.321, 18.051], [6.547, 8.766, 20.059], [9.972, 0.154, 16.439], [8.19, 2.411, 12.796], [1.855, 4.091, 14.763], [3.019, 8.769, 19.707], [8.479, 2.003, 16.386], [9.756, 9.46, 14.064], [1.349, 2.587, 15.799], [0.969, 6.216, 18.121], [1.207, 0.992, 18.291], [4.77, 2.389, 16.404], [3.234, 4.54, 13.602], [1.128, 8.807, 17.95], [6.513, 3.585, 19.824], [9.855, 7.076, 13.476]]}, "structure_after_r2SCAN": {"cell_angstrom": [10.5, 10.5, 29.0], "elements": "O Si O O O O Si O O O Si O O Si O O Si Si Si O O Si O O O Si Si O Si O O O Si O O Si Si O O Si O Si O Si O O O O Si Si O O Si O O Si O O Si O O O O O O O Si O O O Si O O O Hf O O O O O Hf O O Hf O O Hf O O O Hf O O O Hf O O O Hf O Hf O O O O O O O O O O O Hf O O Hf Hf Hf O O Hf O O Hf Hf Hf Hf Hf Hf Hf O O O Hf Hf Hf O O O O O O Hf O O O O O Ce Ce Ce O O O O O Sc O Sc O O Sc Sc O O Ce", "tags": "0100100010110011011101001011001101001001100010000001001000010111011011111122122211121122122121122121112221121222221121222221212221111111211112121111111111111111111111", "positions_angstrom": [[7.891, 5.193, 6.328], [9.298, 1.726, 10.367], [6.822, 0.282, 8.058], [1.609, 0.13, 8.008], [1.832, 1.611, 10.285], [0.536, 1.276, 5.887], [8.693, 3.921, 6.992], [8.406, 7.182, 8.029], [2.998, 9.041, 11.619], [0.491, 7.145, 7.922], [9.073, 4.587, 10.117], [7.792, 1.916, 9.844], [2.058, 3.404, 5.378], [9.74, 7.282, 8.968], [9.811, 6.055, 10.054], [7.197, 9.151, 9.94], [4.563, 2.6, 8.267], [2.731, 7.424, 11.748], [5.834, 4.791, 14.789], [7.729, 4.732, 11.034], [5.439, 8.671, 7.761], [-0.318, 10.496, 14.64], [3.94, 5.146, 5.24], [1.858, 6.798, 5.649], [6.804, 0.81, 15.268], [4.308, 0.776, 5.938], [7.856, 4.275, 12.647], [5.316, 6.724, 9.761], [6.03, 9.64, 8.912], [7.02, 7.79, 5.855], [5.528, 9.54, 12.324], [3.907, 1.077, 11.796], [7.302, 1.797, 8.324], [9.816, 8.767, 9.595], [4.41, 7.724, 5.494], [0.564, 7.515, 6.325], [8.687, 9.29, 10.632], [9.622, 7.086, 5.698], [4.414, 2.258, 5.189], [3.117, 2.316, 11.041], [9.087, 0.296, 11.191], [1.221, 1.483, 8.811], [6.127, 2.892, 8.364], [3.434, 6.524, 5.975], [6.46, 4.958, 13.241], [3.928, 3.719, 7.312], [5.436, 10.142, 5.581], [4.317, 1.161, 7.53], [8.194, 6.815, 6.449], [3.628, 3.622, 5.723], [8.135, 2.38, 7.04], [4.251, 4.516, 14.6], [0.884, 2.815, 6.307], [3.536, 6.479, 7.585], [10.125, 1.331, 9.042], [1.424, 10.497, 6.387], [8.848, 4.271, 8.553], [2.868, 0.084, 5.65], [5.616, 8.594, 6.144], [9.81, 3.241, 10.772], [0.703, 9.109, 6.068], [9.063, 5.231, 13.15], [2.857, 3.575, 11.937], [4.764, 10.006, 9.849], [10.112, 3.799, 6.219], [4.013, 2.726, 9.743], [3.904, 6.721, 9.126], [1.507, 2.741, 7.824], [4.049, 6.713, 12.404], [8.57, 8.14, 11.727], [4.267, 10.04, 11.427], [2.67, 6.958, 10.101], [6.259, 5.857, 15.872], [7.985, 9.538, 17.876], [9.766, 1.376, 21.963], [8.018, 10.76, 21.676], [9.696, 1.652, 19.802], [6.266, 10.438, 23.488], [8.017, 8.036, 21.484], [8.013, 2.787, 21.477], [9.689, 5.11, 17.329], [10.02, 6.551, 15.574], [7.769, 4.099, 17.517], [4.515, 9.291, 23.065], [9.761, 6.957, 19.951], [6.275, 3.294, 15.295], [1.014, 9.292, 23.069], [1.014, 5.514, 21.679], [2.618, 6.707, 16.139], [4.515, 10.761, 21.673], [8.014, 4.038, 23.063], [7.234, 7.478, 13.704], [8.016, 5.512, 21.676], [1.468, 6.862, 12.573], [8.1, 8.073, 19.371], [2.766, 2.745, 23.432], [2.77, 7.996, 23.441], [9.63, 3.585, 15.945], [6.265, 6.625, 21.967], [2.823, 1.654, 19.694], [9.698, 10.8, 18.136], [2.76, 4.172, 19.541], [4.513, 5.513, 21.677], [6.262, 7.997, 23.436], [6.264, 2.746, 23.43], [2.691, 6.847, 19.747], [1.201, 4.22, 17.496], [4.511, 8.038, 21.481], [0.439, 9.002, 14.684], [4.513, 2.787, 21.476], [9.762, 2.744, 23.435], [1.014, 10.762, 21.676], [2.765, 1.376, 21.961], [1.012, 8.04, 21.486], [4.563, 6.751, 18.008], [7.974, 3.029, 19.382], [8.017, 9.29, 23.067], [2.764, 5.645, 17.997], [2.764, 10.438, 23.489], [1.012, 2.789, 21.479], [4.514, 4.038, 23.062], [9.767, 10.437, 23.492], [9.762, 7.995, 23.445], [0.929, 8.138, 19.437], [9.764, 6.628, 21.97], [1.023, 3.04, 19.278], [1.013, 4.04, 23.065], [6.267, 1.374, 21.961], [2.764, 6.628, 21.969], [6.326, 10.688, 18.302], [9.843, 9.425, 19.585], [4.852, 1.732, 17.735], [6.28, 1.616, 19.84], [6.326, 5.66, 17.956], [4.525, 8.232, 19.362], [4.5, 3.043, 19.355], [6.264, 5.186, 23.49], [6.355, 6.871, 19.759], [4.329, 4.252, 17.542], [7.972, 1.581, 17.898], [9.737, 4.139, 19.172], [9.764, 5.185, 23.492], [1.038, 7.736, 16.225], [2.763, 5.186, 23.492], [2.797, 1.699, 16.011], [0.546, 1.204, 14.068], [8.168, 6.597, 17.893], [4.689, 9.591, 17.745], [6.227, 7.218, 12.091], [7.095, 0.556, 13.413], [2.817, 10.842, 17.829], [6.256, 9.365, 19.75], [9.591, 0.579, 16.049], [7.874, 2.689, 12.906], [1.516, 4.105, 14.544], [2.729, 9.337, 19.438], [7.996, 2.541, 16.12], [8.872, 9.98, 13.76], [0.931, 2.602, 15.561], [0.74, 6.688, 17.943], [0.854, 1.58, 17.852], [4.331, 2.892, 16.075], [2.661, 4.953, 13.396], [0.922, 9.324, 17.517], [6.206, 4.183, 19.466], [9.555, 7.281, 13.603]]}, "run_times": ["melt and quench of 2 cells with the learned potential PET-MAD, 64 runs (166 atoms): 2,159 to 4,455 s each on 4 vCPUs (AMD EPYC, Intel Xeon).", "r²SCAN relaxation, 127 runs (166 atoms): 387 to 5,953 s each on 16 vCPUs (AMD EPYC, Intel Xeon).", "HSE06 single point, 4 runs (166 atoms): 468 to 1,099 s each on 16 vCPUs (AMD EPYC, Intel Xeon)."]}